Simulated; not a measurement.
{"formula": "Ba3Ga4O9", "space_group": "P-1", "property": "Bader charges", "method": {"name": "r²SCAN, with Bader's analysis of the density", "program": "our DFT code", "known_error": "In our tests on over 100 crystals, our DFT code's and VASP's mean charges of an element differed by 0.01 e in the median, and by about 0.3 e at most, in perchlorates, where our DFT code's match a calculation with all the electrons."}, "notes": ["A Bader charge is not an oxidation state: in a salt it's usually smaller, and in an alloy it also counts how the atoms share the space.", "Our own script averages the atoms' charges, and gives any maximum of the density on a bond between two like atoms of a non-metal or metalloid to those atoms.", "The remaining notes are on the crystal's structure and ground state.", "The gap in r²SCAN is typically 20 to 30% too narrow, by our tests."], "values": {"mean_charges_e": {"Ba": 1.61, "Ga": 1.89, "O": -1.38}, "mean_basin_volumes_Å3": {"Ba": 26.4, "Ga": 9.1, "O": 16.9}}, "structure": {"cell": {"a": 7.036, "b": 8.292, "c": 9.959, "alpha": 85.29, "beta": 73.96, "gamma": 73.74}, "sites": [["Ba", "2i", 0.053, 0.0558, 0.1884], ["Ba", "2i", 0.1789, 0.5629, 0.1584], ["Ba", "2i", 0.2962, 0.2181, 0.4654], ["Ga", "2i", 0.2592, 0.7321, 0.433], ["Ga", "2i", 0.3325, 0.5581, 0.7288], ["Ga", "2i", 0.407, 0.1803, 0.8032], ["Ga", "2i", 0.4356, 0.8171, 0.9127], ["O", "2i", 0.0348, 0.7996, 0.3651], ["O", "2i", 0.1925, 0.7173, 0.6246], ["O", "2i", 0.2211, 0.3786, 0.7754], ["O", "2i", 0.2638, 0.0286, 0.8887], ["O", "2i", 0.2846, 0.6718, 0.8927], ["O", "2i", 0.3048, 0.235, 0.1973], ["O", "2i", 0.3912, 0.5146, 0.361], ["O", "2i", 0.4122, 0.7927, 0.1027], ["O", "2i", 0.428, 0.8799, 0.3788]], "relaxed_in": "r²SCAN", "starting_structure": "a calculated one from the Materials Project"}, "ground_state": {"method": "r²SCAN", "program": "our DFT code", "energy_above_hull_meV_per_atom": 0, "magnetic_order": "none"}, "run_times": {"this_property": ["Our DFT code, r²SCAN single point with Bader charges (32 atoms, 90 k-points): 31 s on 16 vCPUs (AMD EPYC)."]}}